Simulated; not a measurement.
{"formula": "Ti3Fe2Cu", "space_group": "P4/mmm", "property": "magnetic ordering temperature, exchange couplings and magnons", "method": {"name": "r²SCAN linear response, with a classical Monte Carlo", "program": "The DFT code and UppASD 6.0.2"}, "notes": ["The spins are turned slightly, with all the electrons free to relax, and the energy is mapped on E = −Σ J e·e over pairs of unit vectors, so a positive J favours parallel spins.", "The Curie–Weiss temperature is much rougher than an ordering temperature, and can have the wrong sign where couplings compete.", "A coupling's neighbours are the number of such pairs that an atom of its first site has, on average.", "An element's sites are numbered as they come in the structure.", "The remaining notes are on the crystal's structure and ground state.", "r²SCAN puts the magnetic metals Cr, Fe and Co too low in energy beside many of their compounds, so one that has been made can seem unstable, most of all where that element is among its competing phases.", "r²SCAN can give a metal moments that are too large, or that the real one lacks, and can choose the wrong order."], "caution": "Some of these results are doubtful; see the notes after them.", "values": {"curie_temperature_K": 776, "mean_field_temperature_K": 997, "curie_weiss_temperature_K": 997, "model_keeps_the_order": true, "magnon_bandwidth_meV": 506, "mean_spins_by_hirshfeld_partitioning_μB": {"Fe": 1.43}, "chief_couplings": [{"pair": "Fe–Fe", "distance_Å": 3.02, "neighbours": 4, "J_meV": 33.6}, {"pair": "Fe–Fe", "distance_Å": 3.03, "neighbours": 1, "J_meV": 29.7}, {"pair": "Fe–Fe", "distance_Å": 4.27, "neighbours": 4, "J_meV": 5.9}, {"pair": "Fe–Fe", "distance_Å": 4.27, "neighbours": 4, "J_meV": 4.1}, {"pair": "Fe–Fe", "distance_Å": 5.99, "neighbours": 1, "J_meV": 6.4}, {"pair": "Fe–Fe", "distance_Å": 6.03, "neighbours": 4, "J_meV": 8.8}, {"pair": "Fe–Fe", "distance_Å": 6.75, "neighbours": 4, "J_meV": 1.0}, {"pair": "Fe–Fe", "distance_Å": 6.75, "neighbours": 8, "J_meV": 0.4}, {"pair": "Fe–Fe", "distance_Å": 9.02, "neighbours": 2, "J_meV": 2.1}, {"pair": "Fe–Fe", "distance_Å": 9.02, "neighbours": 8, "J_meV": 0.0}]}, "structure": {"cell": {"a": 3.017, "c": 9.021}, "sites": [["Ti", "1a", 0, 0, 0], ["Ti", "2g", 0, 0, 0.3233], ["Fe", "2h", 0.5, 0.5, 0.1681], ["Cu", "1d", 0.5, 0.5, 0.5]], "relaxed_in": "r²SCAN", "starting_structure": "a calculated one from the Alexandria database"}, "ground_state": {"method": "r²SCAN", "program": "dft", "energy_above_hull_meV_per_atom": 27, "magnetic_order": "ferrimagnetic"}, "notes_on_the_results": {"notes": ["In this calculation it is a metal. The moments on Ti1 (0.94 μB), Ti2 (0.79 μB) and Cu (0.16 μB) count as induced, and not as spins. Induced moments are by Hirshfeld's partitioning. The spins of Fe are given the atoms' own moments, by Hirshfeld's partitioning, since the DFT code's figure for the moment that turns with each is much smaller, or of the other sign. The magnons depend on that choice, and are rough.", "All of one atom's couplings add up to: Fe +258 meV. The model fades them out between 12 and 24 Å, and each sum is of the faded ones, though the chief couplings are given whole.", "In the model this order is stable against every small turn, so no spiral, canting or other order lies lower.", "The magnons are from linear spin-wave theory without anisotropy, and the stiffness D of ħω = Dq² is 12700 meV Å², the geometric mean of three principal values that run from 6300 to 18000. That is an exchange stiffness A of 11 pJ/m. The stiffness is for the crystal's own net moment, which is 0.06 times the sum of the model's spins. With the two so far apart, neither stiffness is given as a value. The higher magnons would be broadened by the electrons' spin flips.", "The response is on a k-mesh of 1,024 points, with a smearing of 0.1 eV.", "A metal's distant couplings converge slowly. In our test on 142 metals of up to 16 atoms, by the force theorem, a k-mesh 1.5 times as fine, with the couplings faded out by 36 Å, changed the mean-field temperature by a median 1%. It changed those stiffnesses and magnon speeds that we would give as values by a median 3%, and one in ten by over 14%, and it reversed the order's stability against small turns in 9 of the metals."]}, "run_times": {"this_property": ["r²SCAN single point (6 atoms, 243 k-points, spin-polarised, light settings): 9 s on 4 vCPUs (AMD EPYC).", "r²SCAN single point with exchange couplings (6 atoms, 1,024 k-points, spin-polarised): 8.6 min on 4 vCPUs (Intel Xeon).", "UppASD, classical Heisenberg Monte Carlo temperature scan with the model's ground state and spin waves (2 spins and 1,413 couplings per cell, supercells of some thousands of spins): 11 min on 4 vCPUs (AMD EPYC).", "Together these used 78 vCPU-minutes."]}}